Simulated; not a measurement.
{"formula": "Y3Pt7Ga4", "space_group": "C2/m", "property": "orbital make-up of the electronic states", "method": {"name": "r²SCAN, with Löwdin's projections of the states", "program": "our DFT code", "known_error": "In our tests on 61 crystals, our DFT code and VASP agreed within 0.05 eV on a centre and 1 point on a share nine times in ten, but another choice of orbitals often changes a share by 10 to 60% of itself, and typically moves a centre by 0.1 eV, or by 0.3 for an early metal's d and 0.7 for a metal's p."}, "notes": ["Our DFT code projects the states on free atoms' orbitals, made orthogonal by Löwdin's method, and our own script averages over energy, so counts and shares are approximate.", "A shell's centre is the mean energy of the middle 80% of its filled states, over all its element's atoms, and its marks are the means around their 10% and 90% points. Its count includes its share of the bonds, so a formally empty shell has one too.", "Energies are from the Fermi level, and states are counted down to −12 eV, or −17 for Y 4d, Ga 4s and Ga 4p. A shell may have gaps between its marks, so its centre is a mean and needn't be a level. Weight in a distant band can pull a mark far out, and the centre too.", "Densities of states are of both spins, and are converged to about 5%, except beside narrow peaks and in dips. Those at the Fermi level are averaged over about 0.1 eV, so beside a steep edge they take in its tail.", "The rest of the states lies in shells that aren't named, such as most elements' outer s, or in no orbital, as between the atoms. Most metals' empty p shells aren't projected on, so their neighbours' counts and shares take in part of that weight.", "The d shell of Y is wide enough to take in part of the neighbours' states, so its weight in the filled states and at the Fermi level can be too high.", "These states are calculated without spin–orbit coupling, which would split Pt 5d."], "values": {"filled_shells": {"Y 4d": {"electrons_per_atom": 2.0, "centre_eV": -3.17, "lower_mark_eV": -7.1, "upper_mark_eV": -0.4}, "Pt 5d": {"electrons_per_atom": 9.0, "centre_eV": -3.65, "lower_mark_eV": -5.5, "upper_mark_eV": -1.9}, "Ga 4s": {"electrons_per_atom": 1.2, "centre_eV": -7.42, "lower_mark_eV": -9.3, "upper_mark_eV": -2.0}, "Ga 4p": {"electrons_per_atom": 2.3, "centre_eV": -3.79, "lower_mark_eV": -6.5, "upper_mark_eV": -0.7}}, "states_at_the_fermi_level_per_eV_per_atom": 0.39, "mean_states_per_eV_per_atom_in_ranges_from_the_fermi_level": {"−1.5 to 0 eV": 0.39, "−0.3 to 0 eV": 0.39, "0 to 0.3 eV": 0.4, "0 to 1.5 eV": 0.47}, "shares_at_the_fermi_level_percent": {"Pt 5d": 28, "Y 4d": 28, "Ga 4p": 28, "Ga 4s": 2, "the rest": 13}, "states_at_the_fermi_level_per_eV_per_atom_of_its_element": {"Y 4d": 0.51, "Pt 5d": 0.22, "Ga 4s": 0.033, "Ga 4p": 0.38}}, "structure": {"cell": {"a": 15.445, "b": 4.067, "c": 9.617, "beta": 125}, "sites": [["Y", "2a", 0, 0, 0], ["Y", "4i", 0.3266, 0, 0.3311], ["Pt", "2c", 0, 0, 0.5], ["Pt", "4i", 0.1629, 0, 0.426], ["Pt", "4i", 0.3097, 0, 0.9563], ["Pt", "4i", 0.4942, 0, 0.7156], ["Ga", "4i", 0.1154, 0, 0.837], ["Ga", "4i", 0.3362, 0, 0.7278]], "relaxed_in": "r²SCAN", "starting_structure": "a calculated one from the Alexandria database"}, "ground_state": {"method": "r²SCAN", "program": "our DFT code", "energy_above_hull_meV_per_atom": 16, "magnetic_order": "none"}, "notes_on_the_results": {"notes": ["Within 1.5 eV of the Fermi level the density of states, per eV and atom and averaged over about 0.1 eV, is highest (0.64) at the lower end of that range. Within 1.5 eV of the Fermi level it is lowest (0.25) at −0.65 eV."]}, "run_times": {"this_property": ["Our DFT code, r²SCAN single point with density of states (14 atoms, 10×10×10 k-mesh, 18×18×18 k-mesh for the density of states): 3.4 min on 16 vCPUs (AMD EPYC)."]}}